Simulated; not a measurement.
{"formula": "Sr2AgTe3", "space_group": "Cmcm", "property": "orbital make-up of the electronic states", "method": {"name": "r²SCAN+rVV10, with Löwdin's projections of the states", "program": "our DFT code", "known_error": "In our tests on 61 crystals, our DFT code and VASP agreed within 0.05 eV on a centre and 1 point on a share nine times in ten, but another choice of orbitals often changes a share by 10 to 60% of itself, and typically moves a centre by 0.1 eV, or by 0.3 for an early metal's d and 0.7 for a metal's p."}, "notes": ["Our DFT code projects the states on free atoms' orbitals, made orthogonal by Löwdin's method, and our own script averages over energy, so counts and shares are approximate.", "A shell's centre is the mean energy of the middle 80% of its filled states, over all its element's atoms, and its marks are the means around their 10% and 90% points. Its count includes its share of the bonds, so a formally empty shell has one too.", "Energies are from the Fermi level, and states are counted down to −12 eV, or −17 for Te 5s and Te 5p. A shell may have gaps between its marks, so its centre is a mean and needn't be a level. Weight in a distant band can pull a mark far out, and the centre too.", "Densities of states are of both spins, and are converged to about 5%, except beside narrow peaks and in dips. Those at the Fermi level are averaged over about 0.1 eV, so beside a steep edge they take in its tail.", "The rest of the states lies in shells that aren't named, such as most elements' outer s, or in no orbital, as between the atoms. Most metals' empty p shells aren't projected on, so their neighbours' counts and shares take in part of that weight.", "The empty d shell of Sr is projected on for the shares, and not for the counts.", "The d shell of Sr is wide enough to take in part of the neighbours' states, so its weight at the Fermi level can be too high.", "These states are calculated without spin–orbit coupling, which would split Te 5p."], "structure": {"cell": {"a": 4.526, "b": 14.405, "c": 12.125}, "sites": [["Ag", "4c", 0, 0.4692, 0.25], ["Sr", "4a", 0, 0, 0], ["Sr", "4c", 0, 0.7538, 0.25], ["Te", "4c", 0, 0.0821, 0.25], ["Te", "8f", 0, 0.3434, 0.0731]], "relaxed_in": "r²SCAN+rVV10", "starting_structure": "a calculated one from the Alexandria database"}, "values": {"filled_shells": {"Ag 4d": {"electrons_per_atom": 9.9, "centre_eV": -4.07, "lower_mark_eV": -4.4, "upper_mark_eV": -2.6}, "Te 5s": {"electrons_per_atom": 1.9, "centre_eV": -10.23, "lower_mark_eV": -10.7, "upper_mark_eV": -8.8}, "Te 5p": {"electrons_per_atom": 5.1, "centre_eV": -1.58, "lower_mark_eV": -3.6, "upper_mark_eV": -0.4}}, "states_at_the_fermi_level_per_eV_per_atom": 0.63, "mean_states_per_eV_per_atom_in_ranges_from_the_fermi_level": {"−1.5 to 0 eV": 1.01, "−0.3 to 0 eV": 0.81, "0 to 0.3 eV": 0.45, "0 to 1.5 eV": 0.11}, "shares_at_the_fermi_level_percent": {"Te 5p": 79, "Sr 4d": 9, "Ag 4d": 8, "Te 5s": 1, "the rest": 3}, "states_at_the_fermi_level_per_eV_per_atom_of_its_element": {"Ag 4d": 0.3, "Sr 4d": 0.18, "Te 5s": 0.009, "Te 5p": 1.01}}, "ground_state": {"method": "r²SCAN+rVV10", "program": "our DFT code", "energy_above_hull_meV_per_atom": 121, "magnetic_order": "none"}, "notes_on_the_results": {"notes": ["Within 1.5 eV of the Fermi level the density of states, per eV and atom and averaged over about 0.1 eV, is highest (1.30) at −1.15 eV. It stays above half of that from −2.58 to −0.03 eV, which reaches beyond those 1.5 eV. Within 1.5 eV of the Fermi level it is lowest (0.000) at the upper end of that range."]}, "run_times": {"this_property": ["Our DFT code, r²SCAN+rVV10 single point with density of states, 2 runs (12 atoms, 192 k-points, 1,350-point k-mesh for the density of states): 65 to 71 s each on 16 vCPUs (Intel Xeon).", "Of these, the runs added for the analysis of the shells (methods run: r²SCAN+rVV10) used 17 vCPU-minutes.", "Of these, the runs added for the analysis of the Fermi level (methods run: r²SCAN+rVV10) used 19 vCPU-minutes.", "A calculation may also rest on runs that weren't added for it."]}}